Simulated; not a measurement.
{"formula": "Ba3Sr3Sb4As2", "space_group": "P-62m", "property": "relaxed structure and formation energy", "method": {"name": "r²SCAN+rVV10", "program": "dft"}, "notes": ["A learned potential took the relaxation's first steps, and DFT finished it. No distortion of lower symmetry was looked for, except any that an order of spins or orbitals brings, so the crystal may be unstable against one.", "The values with spin–orbit coupling rest on a further run, with no atom moved. All the others leave it out.", "The hull is built from a list of measured and predicted phases of these elements, in the same method. Most of those were relaxed by a learned potential and then loosely by DFT, which in a few left the potential's cell as it was.", "Our list of phases has no other structure of this formula, so none was compared.", "With spin–orbit coupling a gap in r²SCAN+rVV10 is usually too narrow, so it needn't be nearer the real one than the gap without."], "caution": "Some of these results are doubtful; see the notes after them.", "values": {"formation_energy_eV_per_atom": -1.203, "energy_above_hull_meV_per_atom": 40, "cohesive_energy_eV_per_atom": 3.69, "band_gap_eV": 0.26, "gap_is_direct": false, "least_direct_gap_eV": 0.76, "density_g_per_cm3": 4.81, "volume_Å3_per_atom": 37.75, "magnetic_order": "none", "formation_energy_with_spin_orbit_eV_per_atom": -1.204, "band_gap_with_spin_orbit_eV": 0.1, "least_direct_gap_with_spin_orbit_eV": 0.73, "dimensions_of_bonding": 3, "is_polar": false, "nearest_neighbours_Å": {"As–As": 2.61, "Sb–Sb": 2.86, "Ba–As": 3.29, "Sr–As": 3.35}, "neighbours": {"Ba": "2 As at 3.29 Å and 4 Sb at 3.49 Å", "Sr": "2 As at 3.35 Å and 4 Sb at 3.41 Å", "Sb": "1 Sb at 2.86 Å, 3 Sr at 3.41 Å and 3 Ba at 3.49 Å", "As": "1 As at 2.61 Å, 3 Ba at 3.29 Å and 3 Sr at 3.35 Å"}, "lowest_mixture_of_other_formulas": [{"formula": "SrAs", "space_group": "P-62m", "share_of_atoms": 0.333, "formation_energy_eV_per_atom": -1.297, "structure_is_from": "the Materials Project"}, {"formula": "Ba3Sb4", "space_group": "Fdd2", "share_of_atoms": 0.292, "formation_energy_eV_per_atom": -1.104, "structure_is_by_analogy": true}, {"formula": "Ba2Sr3Sb4", "space_group": "P2_1/c", "share_of_atoms": 0.25, "formation_energy_eV_per_atom": -1.295, "structure_is_by_analogy": true}, {"formula": "Ba5Sb4", "space_group": "Cmce", "share_of_atoms": 0.125, "formation_energy_eV_per_atom": -1.316, "structure_is_from": "the Materials Project"}], "energy_above_that_mixture_meV_per_atom": 40}, "structure": {"cell": {"a": 8.84, "c": 6.693}, "sites": [["Ba", "3f", 0.3414, 0, 0], ["Sr", "3g", 0.6992, 0, 0.5], ["Sb", "4h", "1/3", "2/3", 0.2867], ["As", "2e", 0, 0, 0.1951]], "relaxed_in": "r²SCAN+rVV10", "before_relaxation": {"source": "a calculated one from the Open Quantum Materials Database", "space_group": "P-62m", "cell": {"a": 8.946, "c": 6.701}, "sites": [["Ba", "3f", 0.3397, 0, 0], ["Sr", "3g", 0.6965, 0, 0.5], ["Sb", "4h", "1/3", "2/3", 0.2834], ["As", "2e", 0, 0, 0.1975]]}}, "notes_on_the_results": {"notes": ["With a gap as narrow as this crystal's, r²SCAN+rVV10 can put the wrong valley lowest, as it does in Ge.", "The formation energy is relative to bcc Ba, fcc Sr (ferromagnetic in r²SCAN+rVV10, unlike the real metal; the moments lower that metal by about 8 meV per Sr atom), rhombohedral Sb and grey As.", "No moments survive from a start with parallel spins.", "The band gap is indirect, from Γ to A. The least direct gap lies at H.", "In r²SCAN+rVV10, a gap as narrow as this crystal's is often half the real one, or less."], "on_the_method": {"known_error": "On compounds with a large volume per atom in our tests, it missed measured formation enthalpies by 0.06 eV per atom and volumes by 1.7% on average. Its competing phases and elements may have used any of our builds. Put on one zero, their energies agreed within 0.13 meV per atom in nine of ten, but about one magnetic run in fifty ended in another state."}}, "run_times": {"relaxation_and_ground_state": ["The learned potential PET-MAD, first guess at the structure, which DFT may not use (12 atoms): 10 s on 4 vCPUs (Intel Xeon).", "r²SCAN+rVV10 single point, 2 runs (12 atoms, 36 k-points): 26 s and 30 s (spin-polarised) on 4 vCPUs (Intel Xeon).", "r²SCAN+rVV10 relaxation, 2 runs (12 atoms): 8 s (150 k-points, 5 steps) and 25 s (80 k-points, 7 steps) on 16 vCPUs.", "r²SCAN+rVV10 single point with band energies (12 atoms, 80 k-points, bands at 35 k-points): 14 s on 16 vCPUs (Intel Xeon).", "r²SCAN+rVV10 single point with band energies (12 atoms, 80 k-points, bands at 9 k-points): 32 s on 4 vCPUs (Intel Xeon).", "r²SCAN+rVV10+SOC single point with band energies, 2 runs (12 atoms, 36 k-points): 11 s (with a search for the band edges over many further k-points) and 17 s (bands at 7 k-points) on 16 vCPUs (AMD EPYC).", "Together these used 27 vCPU-minutes."]}}